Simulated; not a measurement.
{"material": "amorphous Si₂Ta₂O₉ on 4H-SiC", "family": "amorphous insulators on GaN and silicon carbide", "design": {"channel": "4H-SiC", "host": "Ta", "guest": "Si", "share": 0.5, "nitrogen": 0}, "what": "one periodic stack of amorphous Si₂Ta₂O₉ and 4H-SiC(0001), with two interfaces", "formula": "Ta16C120H24O84Si136", "method": "Quenched from the melt with the learned potential PET-MAD, and partly relaxed in r²SCAN with the channel's inner planes held. The barriers use this stack's line-up, HSE06 edges for the channel, and dielectric-dependent PBE0 edges for the vibrating glass. The channel is two mirrored halves, whose backs are capped with hydrogen and face each other across a gap.", "check_against_measurements": {"summary": "Barriers for holes were compared with 18 photoemission values from three groups, mostly of simple oxides on GaN. A change of insulator within one group's values was 0.63 eV off, against 1.03 eV for predicting no change, but among the metal oxides alone it was hardly better than predicting no change. Barriers for electrons failed the same check (1.6 eV off, no better than no change), and oxynitrides, the interface's own dipole and the other properties are unchecked.", "properties": {"barrier for holes": {"bar": "missed, with an error in a change of 0.63 eV, where 0.5 was allowed and predicting no change gives 1.03", "least_change_taken_as_resolved": "0.65 eV"}}, "failed": {"barrier for electrons": "an error in a change of 1.63 eV, against a bar of 0.50 and 1.60 for predicting no change"}}, "known_limit": "Against 12 measured cases on GaN and SiC, ten of this method's conduction edges were within about 0.8 eV, as often high as low. MgO's was about 3 eV too low, and that of an oxide of Al and Ti 1.5 eV too high. So a change in the barrier for electrons between insulators was no better than predicting none.", "caveats": ["By our own rule, a cell is partly crystallised if its cations' strongest Bragg peak is over half a perfect crystal's. Glassy ones have 0.15 to 0.4 of it, and some lie between.", "The hybrid's gaps of these glasses can miss those of real films by about 2 eV either way. Silica's is 9.9 eV against a measured 8.9 (Afanas'ev and Stesmans, 2000), and MgO's barriers on GaN are 2.3 eV for holes and 0.1 for electrons, against a measured 1.2 and 2.8 (Supardan and colleagues, 2019)."], "against_photoemission": "This very pair wasn't compared. In the check's SiO₂ on 4H-SiC, the insulator's conduction edge over the channel's valence edge is 0.13 eV above one group's measured value, and the barrier for holes is 0.88 eV above one group's measured value. This design may miss by another amount.", "quench_ps": 13.8, "partly_crystallised": false, "strongest_bragg_peak_of_the_cations": 0.217, "barriers_ev": {"electrons": 0.525, "holes": 3.095}, "r2scan_gap_at_one_k_point_ev": 1.981, "largest_force_left_ev_angstrom": 0.267, "structure_from_learned_potential": {"lattice_angstrom": [[9.228, 5.328, 0.0], [-9.228, 5.328, 0.0], [0.0, 0.0, 47.003]], "sites_fractional": [["Si", 0.0002, 0.503, 0.5825], ["Si", 0.1648, 0.8382, 0.5846], ["Si", 0.9967, 0.0028, 0.5833], ["Si", 0.1623, 0.3376, 0.5847], ["Si", 0.3301, 0.6683, 0.5826], ["Si", 0.3339, 0.1688, 0.5836], ["Si", 0.4975, 0.5045, 0.584], ["Si", 0.6622, 0.8325, 0.583], ["Si", 0.496, 0.0029, 0.5832], ["Si", 0.6653, 0.3354, 0.5823], ["Si", 0.8288, 0.6659, 0.582], ["Si", 0.833, 0.169, 0.583], ["C", 0.1654, 0.6717, 0.57], ["C", 0.3296, 0.0009, 0.5695], ["C", 0.1656, 0.1706, 0.5711], ["C", 0.3294, 0.5007, 0.57], ["C", 0.4967, 0.8355, 0.57], ["C", 0.4991, 0.3374, 0.5699], ["C", 0.6641, 0.6676, 0.5691], ["C", 0.83, 0.0003, 0.5698], ["C", 0.6655, 0.1679, 0.5698], ["C", 0.8327, 0.5009, 0.5696], ["C", 0.9978, 0.8355, 0.5706], ["C", 0.9985, 0.3357, 0.5693], ["Si", 0.1668, 0.6681, 0.5297], ["Si", 0.3324, 0.9997, 0.5297], ["Si", 0.1667, 0.1678, 0.5302], ["Si", 0.3323, 0.4996, 0.5298], ["Si", 0.4993, 0.8337, 0.5297], ["Si", 0.4997, 0.3342, 0.5298], ["Si", 0.666, 0.6666, 0.5294], ["Si", 0.8326, 0.9998, 0.5296], ["Si", 0.6665, 0.1667, 0.5296], ["Si", 0.8331, 0.4997, 0.5294], ["Si", 1.0, 0.8341, 0.5299], ["Si", 0.0, 0.3337, 0.5295], ["C", 0.1667, 0.5, 0.5162], ["C", 0.3333, 0.8333, 0.5162], ["C", 0.1667, 1.0, 0.5162], ["C", 0.3333, 0.3333, 0.5162], ["C", 0.5, 0.6667, 0.5162], ["C", 0.5, 0.1667, 0.5162], ["C", 0.6667, 0.5, 0.5162], ["C", 0.8333, 0.8333, 0.5162], ["C", 0.6667, 1.0, 0.5162], ["C", 0.8333, 0.3333, 0.5162], ["C", 0.0, 0.6667, 0.5162], ["C", 0.0, 0.1667, 0.5162], ["Si", 0.1667, 0.5, 0.4759], ["Si", 0.3333, 0.8333, 0.4759], ["Si", 0.1667, 1.0, 0.4759], ["Si", 0.3333, 0.3333, 0.4759], ["Si", 0.5, 0.6667, 0.4759], ["Si", 0.5, 0.1667, 0.4759], ["Si", 0.6667, 0.5, 0.4759], ["Si", 0.8333, 0.8333, 0.4759], ["Si", 0.6667, 1.0, 0.4759], ["Si", 0.8333, 0.3333, 0.4759], ["Si", 0.0, 0.6667, 0.4759], ["Si", 0.0, 0.1667, 0.4759], ["C", 0.1667, 0.6667, 0.4625], ["C", 0.3333, 0.0, 0.4625], ["C", 0.1667, 0.1667, 0.4625], ["C", 0.3333, 0.5, 0.4625], ["C", 0.5, 0.8333, 0.4625], ["C", 0.5, 0.3333, 0.4625], ["C", 0.6667, 0.6667, 0.4625], ["C", 0.8333, 0.0, 0.4625], ["C", 0.6667, 0.1667, 0.4625], ["C", 0.8333, 0.5, 0.4625], ["C", 0.0, 0.8333, 0.4625], ["C", 0.0, 0.3333, 0.4625], ["Si", 0.1667, 0.6667, 0.4223], ["Si", 0.3333, 0.0, 0.4223], ["Si", 0.1667, 0.1667, 0.4223], ["Si", 0.3333, 0.5, 0.4223], ["Si", 0.5, 0.8333, 0.4223], ["Si", 0.5, 0.3333, 0.4223], ["Si", 0.6667, 0.6667, 0.4223], ["Si", 0.8333, 0.0, 0.4223], ["Si", 0.6667, 0.1667, 0.4223], ["Si", 0.8333, 0.5, 0.4223], ["Si", 0.0, 0.8333, 0.4223], ["Si", 0.0, 0.3333, 0.4223], ["C", 1.0, 0.5, 0.409], ["C", 0.1667, 0.8333, 0.409], ["C", 0.0, 0.0, 0.409], ["C", 0.1667, 0.3333, 0.409], ["C", 0.3333, 0.6667, 0.409], ["C", 0.3333, 0.1667, 0.409], ["C", 0.5, 0.5, 0.409], ["C", 0.6667, 0.8333, 0.409], ["C", 0.5, 1.0, 0.409], ["C", 0.6667, 0.3333, 0.409], ["C", 0.8333, 0.6667, 0.409], ["C", 0.8333, 0.1667, 0.409], ["Si", 1.0, 0.5, 0.3688], ["Si", 0.1667, 0.8333, 0.3688], ["Si", 0.0, 0.0, 0.3688], ["Si", 0.1667, 0.3333, 0.3688], ["Si", 0.3333, 0.6667, 0.3688], ["Si", 0.3333, 0.1667, 0.3688], ["Si", 0.5, 0.5, 0.3688], ["Si", 0.6667, 0.8333, 0.3688], ["Si", 0.5, 1.0, 0.3688], ["Si", 0.6667, 0.3333, 0.3688], ["Si", 0.8333, 0.6667, 0.3688], ["Si", 0.8333, 0.1667, 0.3688], ["C", 0.1667, 0.6667, 0.3553], ["C", 0.3333, 0.0, 0.3553], ["C", 0.1667, 0.1667, 0.3553], ["C", 0.3333, 0.5, 0.3553], ["C", 0.5, 0.8333, 0.3553], ["C", 0.5, 0.3333, 0.3553], ["C", 0.6667, 0.6667, 0.3553], ["C", 0.8333, 0.0, 0.3553], ["C", 0.6667, 0.1667, 0.3553], ["C", 0.8333, 0.5, 0.3553], ["C", 0.0, 0.8333, 0.3553], ["C", 0.0, 0.3333, 0.3553], ["H", 0.1667, 0.6667, 0.3326], ["H", 0.3333, 0.0, 0.3326], ["H", 0.1667, 0.1667, 0.3326], ["H", 0.3333, 0.5, 0.3326], ["H", 0.5, 0.8333, 0.3326], ["H", 0.5, 0.3333, 0.3326], ["H", 0.6667, 0.6667, 0.3326], ["H", 0.8333, 0.0, 0.3326], ["H", 0.6667, 0.1667, 0.3326], ["H", 0.8333, 0.5, 0.3326], ["H", 0.0, 0.8333, 0.3326], ["H", 0.0, 0.3333, 0.3326], ["Si", 0.9983, 0.5055, 0.9986], ["Si", 0.1711, 0.8384, 0.0011], ["Si", 0.0047, 0.0052, 0.002], ["Si", 0.167, 0.3373, 0.9987], ["Si", 0.3355, 0.6708, 0.0015], ["Si", 0.338, 0.1709, 0.9991], ["Si", 0.502, 0.5059, 0.0012], ["Si", 0.6655, 0.8373, 0.0038], ["Si", 0.5043, 0.0059, 0.9992], ["Si", 0.6612, 0.3296, 0.9986], ["Si", 0.8368, 0.6806, 0.9982], ["Si", 0.83, 0.1635, 0.9984], ["C", 0.1667, 0.6681, 0.0133], ["C", 0.3379, 0.0051, 0.0134], ["C", 0.1714, 0.1732, 0.0127], ["C", 0.3325, 0.5019, 0.0138], ["C", 0.4985, 0.8387, 0.0147], ["C", 0.5006, 0.3378, 0.0133], ["C", 0.6692, 0.671, 0.0142], ["C", 0.8359, 0.0036, 0.0142], ["C", 0.6694, 0.1687, 0.0135], ["C", 0.8301, 0.505, 0.0107], ["C", 0.0033, 0.8371, 0.0141], ["C", 0.9976, 0.3348, 0.0112], ["Si", 0.1664, 0.6665, 0.0536], ["Si", 0.3346, 0.0011, 0.0535], ["Si", 0.1683, 0.1684, 0.0533], ["Si", 0.3327, 0.4996, 0.0537], ["Si", 0.4993, 0.8348, 0.0542], ["Si", 0.5, 0.3338, 0.0534], ["Si", 0.6676, 0.6669, 0.054], ["Si", 0.8339, 0.0012, 0.054], ["Si", 0.6673, 0.1669, 0.0533], ["Si", 0.8323, 0.5009, 0.0524], ["Si", 0.0002, 0.8334, 0.0539], ["Si", 0.9991, 0.3334, 0.0526], ["C", 0.1667, 0.5, 0.0668], ["C", 0.3333, 0.8333, 0.0668], ["C", 0.1667, 1.0, 0.0668], ["C", 0.3333, 0.3333, 0.0668], ["C", 0.5, 0.6667, 0.0668], ["C", 0.5, 0.1667, 0.0668], ["C", 0.6667, 0.5, 0.0668], ["C", 0.8333, 0.8333, 0.0668], ["C", 0.6667, 1.0, 0.0668], ["C", 0.8333, 0.3333, 0.0668], ["C", 0.0, 0.6667, 0.0668], ["C", 0.0, 0.1667, 0.0668], ["Si", 0.1667, 0.5, 0.1071], ["Si", 0.3333, 0.8333, 0.1071], ["Si", 0.1667, 1.0, 0.1071], ["Si", 0.3333, 0.3333, 0.1071], ["Si", 0.5, 0.6667, 0.1071], ["Si", 0.5, 0.1667, 0.1071], ["Si", 0.6667, 0.5, 0.1071], ["Si", 0.8333, 0.8333, 0.1071], ["Si", 0.6667, 1.0, 0.1071], ["Si", 0.8333, 0.3333, 0.1071], ["Si", 0.0, 0.6667, 0.1071], ["Si", 0.0, 0.1667, 0.1071], ["C", 0.1667, 0.6667, 0.1206], ["C", 0.3333, 0.0, 0.1206], ["C", 0.1667, 0.1667, 0.1206], ["C", 0.3333, 0.5, 0.1206], ["C", 0.5, 0.8333, 0.1206], ["C", 0.5, 0.3333, 0.1206], ["C", 0.6667, 0.6667, 0.1206], ["C", 0.8333, 0.0, 0.1206], ["C", 0.6667, 0.1667, 0.1206], ["C", 0.8333, 0.5, 0.1206], ["C", 0.0, 0.8333, 0.1206], ["C", 0.0, 0.3333, 0.1206], ["Si", 0.1667, 0.6667, 0.1607], ["Si", 0.3333, 0.0, 0.1607], ["Si", 0.1667, 0.1667, 0.1607], ["Si", 0.3333, 0.5, 0.1607], ["Si", 0.5, 0.8333, 0.1607], ["Si", 0.5, 0.3333, 0.1607], ["Si", 0.6667, 0.6667, 0.1607], ["Si", 0.8333, 0.0, 0.1607], ["Si", 0.6667, 0.1667, 0.1607], ["Si", 0.8333, 0.5, 0.1607], ["Si", 0.0, 0.8333, 0.1607], ["Si", 0.0, 0.3333, 0.1607], ["C", 1.0, 0.5, 0.174], ["C", 0.1667, 0.8333, 0.174], ["C", 0.0, 0.0, 0.174], ["C", 0.1667, 0.3333, 0.174], ["C", 0.3333, 0.6667, 0.174], ["C", 0.3333, 0.1667, 0.174], ["C", 0.5, 0.5, 0.174], ["C", 0.6667, 0.8333, 0.174], ["C", 0.5, 1.0, 0.174], ["C", 0.6667, 0.3333, 0.174], ["C", 0.8333, 0.6667, 0.174], ["C", 0.8333, 0.1667, 0.174], ["Si", 1.0, 0.5, 0.2143], ["Si", 0.1667, 0.8333, 0.2143], ["Si", 0.0, 0.0, 0.2143], ["Si", 0.1667, 0.3333, 0.2143], ["Si", 0.3333, 0.6667, 0.2143], ["Si", 0.3333, 0.1667, 0.2143], ["Si", 0.5, 0.5, 0.2143], ["Si", 0.6667, 0.8333, 0.2143], ["Si", 0.5, 1.0, 0.2143], ["Si", 0.6667, 0.3333, 0.2143], ["Si", 0.8333, 0.6667, 0.2143], ["Si", 0.8333, 0.1667, 0.2143], ["C", 0.1667, 0.6667, 0.2277], ["C", 0.3333, 0.0, 0.2277], ["C", 0.1667, 0.1667, 0.2277], ["C", 0.3333, 0.5, 0.2277], ["C", 0.5, 0.8333, 0.2277], ["C", 0.5, 0.3333, 0.2277], ["C", 0.6667, 0.6667, 0.2277], ["C", 0.8333, 0.0, 0.2277], ["C", 0.6667, 0.1667, 0.2277], ["C", 0.8333, 0.5, 0.2277], ["C", 0.0, 0.8333, 0.2277], ["C", 0.0, 0.3333, 0.2277], ["H", 0.1667, 0.6667, 0.2505], ["H", 0.3333, 0.0, 0.2505], ["H", 0.1667, 0.1667, 0.2505], ["H", 0.3333, 0.5, 0.2505], ["H", 0.5, 0.8333, 0.2505], ["H", 0.5, 0.3333, 0.2505], ["H", 0.6667, 0.6667, 0.2505], ["H", 0.8333, 0.0, 0.2505], ["H", 0.6667, 0.1667, 0.2505], ["H", 0.8333, 0.5, 0.2505], ["H", 0.0, 0.8333, 0.2505], ["H", 0.0, 0.3333, 0.2505], ["O", 0.8509, 0.1705, 0.6175], ["O", 0.1681, 0.6968, 0.6625], ["O", 0.4387, 0.3422, 0.76], ["O", 0.3243, 0.6578, 0.6179], ["O", 0.8415, 0.492, 0.9188], ["O", 0.3396, 0.5127, 0.9247], ["Ta", 0.2637, 0.355, 0.7318], ["Si", 0.479, 0.1494, 0.9455], ["O", 0.142, 0.1676, 0.6665], ["Ta", 0.5188, 0.1831, 0.6407], ["O", 0.8293, 0.0246, 0.6668], ["O", 0.8495, 0.7265, 0.9637], ["Si", 0.1914, 0.862, 0.9327], ["O", 0.7799, 0.4785, 0.6687], ["O", 0.3523, 0.6726, 0.9667], ["O", 0.3812, 0.5608, 0.7311], ["O", 0.3326, 0.4654, 0.8712], ["Si", 0.9362, 0.8786, 0.9447], ["O", 0.6022, 0.6884, 0.8528], ["Ta", 0.4997, 0.6189, 0.8872], ["O", 0.3517, 0.1671, 0.6177], ["O", 0.4929, 0.5811, 0.8022], ["O", 0.6952, 0.8511, 0.8045], ["Si", 0.6779, 0.4158, 0.9047], ["O", 0.4352, 0.759, 0.8836], ["Ta", 0.5472, 0.9389, 0.8641], ["O", 0.998, 0.5201, 0.9644], ["O", 0.9301, 0.4511, 0.7192], ["O", 0.6433, 0.8155, 0.6172], ["O", 0.1345, 0.6963, 0.9208], ["Si", 0.5251, 0.7234, 0.7384], ["O", 0.0558, 0.8843, 0.9234], ["O", 0.2535, 0.9888, 0.6706], ["O", 0.6226, 0.6647, 0.7536], ["O", 0.1859, 0.0387, 0.8703], ["O", 0.8097, 0.6767, 0.7932], ["O", 0.7398, 0.0119, 0.8504], ["O", 0.3206, 0.5417, 0.6641], ["O", 0.7326, 0.4677, 0.7553], ["O", 0.0132, 0.6314, 0.7626], ["Ta", 0.5905, 0.2815, 0.8418], ["Si", 0.8116, 0.9937, 0.8211], ["O", 0.6153, 0.1282, 0.6666], ["O", 0.0105, 0.0091, 0.9676], ["O", 0.5917, 0.4023, 0.8125], ["O", 0.8403, 0.9295, 0.9256], ["O", 0.5647, 0.7383, 0.925], ["Si", 0.1461, 0.8351, 0.6543], ["O", 0.8177, 0.1718, 0.7083], ["O", 0.8849, 0.3491, 0.7719], ["O", 0.5049, 0.5298, 0.9666], ["O", 0.0045, 0.3582, 0.6686], ["O", 0.4653, 0.8163, 0.7567], ["Si", 0.0035, 0.5351, 0.93], ["Ta", 0.255, 0.2612, 0.8733], ["O", 0.5165, 0.0202, 0.9635], ["O", 0.5227, 0.842, 0.6644], ["Ta", 0.6066, 0.5145, 0.7783], ["Ta", 0.2855, 0.1334, 0.7675], ["O", 0.3546, 0.1664, 0.9646], ["Si", 0.8834, 0.4692, 0.751], ["O", 0.8204, 0.6522, 0.6165], ["O", 0.6371, 0.6548, 0.6685], ["O", 0.9929, 0.0153, 0.6183], ["O", 0.6079, 0.523, 0.9014], ["O", 0.4371, 0.256, 0.6688], ["O", 0.2959, 0.1279, 0.8065], ["Si", 0.5544, 0.7247, 0.821], ["O", 0.4908, 0.0182, 0.6176], ["O", 0.8693, 0.1332, 0.8009], ["O", 0.5279, 0.0169, 0.7175], ["O", 0.7114, 0.2408, 0.8176], ["O", 0.175, 0.2434, 0.7633], ["O", 0.1606, 0.8468, 0.6197], ["O", 0.5547, 0.257, 0.917], ["O", 0.4964, 0.5246, 0.6182], ["O", 0.2762, 0.195, 0.7139], ["O", 0.1488, 0.2139, 0.8402], ["Si", 0.4538, 0.6268, 0.9488], ["O", 0.938, 0.9563, 0.8287], ["O", 0.0884, 0.9567, 0.7661], ["O", 0.6453, 0.8357, 0.9698], ["O", 0.0544, 0.4198, 0.92], ["O", 0.1756, 0.8401, 0.9671], ["Ta", 0.9994, 0.7721, 0.7839], ["O", 0.3477, 0.9996, 0.9253], ["Ta", 0.155, 0.5272, 0.6459], ["Ta", 0.6961, 0.9681, 0.9378], ["O", 0.6366, 0.0127, 0.9039], ["O", 0.1659, 0.3409, 0.9638], ["O", 0.6287, 0.2917, 0.9654], ["O", 0.4728, 0.814, 0.8304], ["O", 0.6596, 0.328, 0.6174], ["Ta", 0.7986, 0.6398, 0.6561], ["O", 0.1634, 0.2483, 0.9096], ["O", 0.8094, 0.1298, 0.9632], ["O", 0.0195, 0.5136, 0.617], ["O", 0.3779, 0.0258, 0.7592], ["O", 0.1011, 0.3431, 0.7164], ["Ta", 0.1343, 0.0206, 0.8334], ["O", 0.6425, 0.093, 0.7698], ["O", 0.6251, 0.8349, 0.714], ["O", 0.9862, 0.7927, 0.6662], ["O", 0.4928, 0.0741, 0.8541], ["O", 0.1035, 0.8326, 0.818], ["Si", 0.1721, 0.3754, 0.93], ["Ta", 0.9788, 0.1458, 0.6436], ["Si", 0.5043, 0.9844, 0.7507], ["O", 0.432, 0.2844, 0.8617], ["Si", 0.9513, 0.3282, 0.7028], ["O", 0.1435, 0.3429, 0.6201], ["Ta", 0.6527, 0.9985, 0.6896], ["Si", 0.7753, 0.2051, 0.7895], ["O", 0.7135, 0.3853, 0.8715], ["Ta", 0.5043, 0.6785, 0.6451], ["Si", 0.2729, 0.1499, 0.6791]]}, "structure_after_r2scan": {"lattice_angstrom": [[9.228, 5.328, 0.0], [-9.228, 5.328, 0.0], [0.0, 0.0, 47.003]], "sites_fractional": [["Si", 0.0006, 0.4987, 0.5825], ["Si", 0.1633, 0.8322, 0.5853], ["Si", 0.9976, 0.9989, 0.5829], ["Si", 0.1633, 0.3327, 0.584], ["Si", 0.3313, 0.6648, 0.5825], ["Si", 0.3392, 0.1678, 0.5846], ["Si", 0.5001, 0.5001, 0.5833], ["Si", 0.6625, 0.8295, 0.5826], ["Si", 0.4998, 0.0037, 0.5839], ["Si", 0.6677, 0.3329, 0.5807], ["Si", 0.8287, 0.6623, 0.5809], ["Si", 0.8338, 0.1659, 0.5827], ["C", 0.1661, 0.6682, 0.5703], ["C", 0.3299, 0.9974, 0.5707], ["C", 0.1683, 0.1671, 0.5715], ["C", 0.3311, 0.4976, 0.5701], ["C", 0.4974, 0.8341, 0.5704], ["C", 0.5004, 0.3346, 0.5694], ["C", 0.6646, 0.6654, 0.5686], ["C", 0.8308, 0.9974, 0.5698], ["C", 0.6674, 0.1653, 0.5692], ["C", 0.8352, 0.4992, 0.5689], ["C", 0.9986, 0.8323, 0.5706], ["C", 0.9994, 0.3324, 0.5693], ["Si", 0.1669, 0.6676, 0.5298], ["Si", 0.3323, 0.999, 0.5302], ["Si", 0.1675, 0.1672, 0.5303], ["Si", 0.3325, 0.4989, 0.5297], ["Si", 0.4993, 0.8338, 0.5298], ["Si", 0.4996, 0.3336, 0.5295], ["Si", 0.666, 0.6663, 0.5291], ["Si", 0.8326, 0.9993, 0.5296], ["Si", 0.6668, 0.1659, 0.5293], ["Si", 0.8339, 0.4996, 0.529], ["Si", 0.0002, 0.8335, 0.5298], ["Si", 1.0, 0.3332, 0.5294], ["C", 0.1667, 0.5, 0.5162], ["C", 0.3333, 0.8333, 0.5162], ["C", 0.1667, 1.0, 0.5162], ["C", 0.3333, 0.3333, 0.5162], ["C", 0.5, 0.6667, 0.5162], ["C", 0.5, 0.1667, 0.5162], ["C", 0.6667, 0.5, 0.5162], ["C", 0.8333, 0.8333, 0.5162], ["C", 0.6667, 1.0, 0.5162], ["C", 0.8333, 0.3333, 0.5162], ["C", 0.0, 0.6667, 0.5162], ["C", 0.0, 0.1667, 0.5162], ["Si", 0.1667, 0.5, 0.4759], ["Si", 0.3333, 0.8333, 0.4759], ["Si", 0.1667, 1.0, 0.4759], ["Si", 0.3333, 0.3333, 0.4759], ["Si", 0.5, 0.6667, 0.4759], ["Si", 0.5, 0.1667, 0.4759], ["Si", 0.6667, 0.5, 0.4759], ["Si", 0.8333, 0.8333, 0.4759], ["Si", 0.6667, 1.0, 0.4759], ["Si", 0.8333, 0.3333, 0.4759], ["Si", 0.0, 0.6667, 0.4759], ["Si", 0.0, 0.1667, 0.4759], ["C", 0.1667, 0.6667, 0.4625], ["C", 0.3333, 0.0, 0.4625], ["C", 0.1667, 0.1667, 0.4625], ["C", 0.3333, 0.5, 0.4625], ["C", 0.5, 0.8333, 0.4625], ["C", 0.5, 0.3333, 0.4625], ["C", 0.6667, 0.6667, 0.4625], ["C", 0.8333, 0.0, 0.4625], ["C", 0.6667, 0.1667, 0.4625], ["C", 0.8333, 0.5, 0.4625], ["C", 0.0, 0.8333, 0.4625], ["C", 0.0, 0.3333, 0.4625], ["Si", 0.1667, 0.6667, 0.4223], ["Si", 0.3333, 0.0, 0.4223], ["Si", 0.1667, 0.1667, 0.4223], ["Si", 0.3333, 0.5, 0.4223], ["Si", 0.5, 0.8333, 0.4223], ["Si", 0.5, 0.3333, 0.4223], ["Si", 0.6667, 0.6667, 0.4223], ["Si", 0.8333, 0.0, 0.4223], ["Si", 0.6667, 0.1667, 0.4223], ["Si", 0.8333, 0.5, 0.4223], ["Si", 0.0, 0.8333, 0.4223], ["Si", 0.0, 0.3333, 0.4223], ["C", 1.0, 0.5, 0.409], ["C", 0.1667, 0.8333, 0.409], ["C", 0.0, 0.0, 0.409], ["C", 0.1667, 0.3333, 0.409], ["C", 0.3333, 0.6667, 0.409], ["C", 0.3333, 0.1667, 0.409], ["C", 0.5, 0.5, 0.409], ["C", 0.6667, 0.8333, 0.409], ["C", 0.5, 1.0, 0.409], ["C", 0.6667, 0.3333, 0.409], ["C", 0.8333, 0.6667, 0.409], ["C", 0.8333, 0.1667, 0.409], ["Si", 1.0, 0.5, 0.3688], ["Si", 0.1667, 0.8333, 0.3688], ["Si", 0.0, 0.0, 0.3688], ["Si", 0.1667, 0.3333, 0.3688], ["Si", 0.3333, 0.6667, 0.3688], ["Si", 0.3333, 0.1667, 0.3688], ["Si", 0.5, 0.5, 0.3688], ["Si", 0.6667, 0.8333, 0.3688], ["Si", 0.5, 1.0, 0.3688], ["Si", 0.6667, 0.3333, 0.3688], ["Si", 0.8333, 0.6667, 0.3688], ["Si", 0.8333, 0.1667, 0.3688], ["C", 0.1667, 0.6667, 0.3553], ["C", 0.3333, 0.0, 0.3553], ["C", 0.1667, 0.1667, 0.3553], ["C", 0.3333, 0.5, 0.3553], ["C", 0.5, 0.8333, 0.3553], ["C", 0.5, 0.3333, 0.3553], ["C", 0.6667, 0.6667, 0.3553], ["C", 0.8333, 0.0, 0.3553], ["C", 0.6667, 0.1667, 0.3553], ["C", 0.8333, 0.5, 0.3553], ["C", 0.0, 0.8333, 0.3553], ["C", 0.0, 0.3333, 0.3553], ["H", 0.1667, 0.6667, 0.3326], ["H", 0.3333, 0.0, 0.3326], ["H", 0.1667, 0.1667, 0.3326], ["H", 0.3333, 0.5, 0.3326], ["H", 0.5, 0.8333, 0.3326], ["H", 0.5, 0.3333, 0.3326], ["H", 0.6667, 0.6667, 0.3326], ["H", 0.8333, 0.0, 0.3326], ["H", 0.6667, 0.1667, 0.3326], ["H", 0.8333, 0.5, 0.3326], ["H", 0.0, 0.8333, 0.3326], ["H", 0.0, 0.3333, 0.3326], ["Si", 0.999, 0.5012, 0.9986], ["Si", 0.1703, 0.8341, 0.0011], ["Si", 0.0049, 0.0015, 0.0018], ["Si", 0.1672, 0.3331, 0.9989], ["Si", 0.3354, 0.6665, 0.0011], ["Si", 0.3376, 0.1671, 0.9991], ["Si", 0.5019, 0.5015, 0.0016], ["Si", 0.6649, 0.833, 0.0035], ["Si", 0.5034, 0.0022, 0.9997], ["Si", 0.6612, 0.3266, 0.9985], ["Si", 0.8368, 0.6766, 0.9985], ["Si", 0.8298, 0.1597, 0.9982], ["C", 0.167, 0.6647, 0.0131], ["C", 0.3367, 0.0013, 0.0134], ["C", 0.1711, 0.1696, 0.0127], ["C", 0.3323, 0.4985, 0.0137], ["C", 0.4984, 0.835, 0.0144], ["C", 0.5006, 0.3343, 0.0133], ["C", 0.669, 0.6677, 0.0141], ["C", 0.8356, 0.9998, 0.0138], ["C", 0.6697, 0.166, 0.0133], ["C", 0.8309, 0.5016, 0.0104], ["C", 0.0035, 0.8342, 0.0141], ["C", 0.9978, 0.3313, 0.011], ["Si", 0.1666, 0.6659, 0.0534], ["Si", 0.3343, 0.0005, 0.0535], ["Si", 0.1683, 0.1677, 0.0533], ["Si", 0.3325, 0.499, 0.0537], ["Si", 0.4991, 0.8341, 0.0541], ["Si", 0.4999, 0.3332, 0.0534], ["Si", 0.6677, 0.6665, 0.054], ["Si", 0.8337, 0.0005, 0.0539], ["Si", 0.6675, 0.1665, 0.0533], ["Si", 0.8323, 0.5003, 0.0524], ["Si", 0.0003, 0.8329, 0.0538], ["Si", 0.999, 0.3325, 0.0526], ["C", 0.1667, 0.5, 0.0668], ["C", 0.3333, 0.8333, 0.0668], ["C", 0.1667, 1.0, 0.0668], ["C", 0.3333, 0.3333, 0.0668], ["C", 0.5, 0.6667, 0.0668], ["C", 0.5, 0.1667, 0.0668], ["C", 0.6667, 0.5, 0.0668], ["C", 0.8333, 0.8333, 0.0668], ["C", 0.6667, 1.0, 0.0668], ["C", 0.8333, 0.3333, 0.0668], ["C", 0.0, 0.6667, 0.0668], ["C", 0.0, 0.1667, 0.0668], ["Si", 0.1667, 0.5, 0.1071], ["Si", 0.3333, 0.8333, 0.1071], ["Si", 0.1667, 1.0, 0.1071], ["Si", 0.3333, 0.3333, 0.1071], ["Si", 0.5, 0.6667, 0.1071], ["Si", 0.5, 0.1667, 0.1071], ["Si", 0.6667, 0.5, 0.1071], ["Si", 0.8333, 0.8333, 0.1071], ["Si", 0.6667, 1.0, 0.1071], ["Si", 0.8333, 0.3333, 0.1071], ["Si", 0.0, 0.6667, 0.1071], ["Si", 0.0, 0.1667, 0.1071], ["C", 0.1667, 0.6667, 0.1206], ["C", 0.3333, 0.0, 0.1206], ["C", 0.1667, 0.1667, 0.1206], ["C", 0.3333, 0.5, 0.1206], ["C", 0.5, 0.8333, 0.1206], ["C", 0.5, 0.3333, 0.1206], ["C", 0.6667, 0.6667, 0.1206], ["C", 0.8333, 0.0, 0.1206], ["C", 0.6667, 0.1667, 0.1206], ["C", 0.8333, 0.5, 0.1206], ["C", 0.0, 0.8333, 0.1206], ["C", 0.0, 0.3333, 0.1206], ["Si", 0.1667, 0.6667, 0.1607], ["Si", 0.3333, 0.0, 0.1607], ["Si", 0.1667, 0.1667, 0.1607], ["Si", 0.3333, 0.5, 0.1607], ["Si", 0.5, 0.8333, 0.1607], ["Si", 0.5, 0.3333, 0.1607], ["Si", 0.6667, 0.6667, 0.1607], ["Si", 0.8333, 0.0, 0.1607], ["Si", 0.6667, 0.1667, 0.1607], ["Si", 0.8333, 0.5, 0.1607], ["Si", 0.0, 0.8333, 0.1607], ["Si", 0.0, 0.3333, 0.1607], ["C", 1.0, 0.5, 0.174], ["C", 0.1667, 0.8333, 0.174], ["C", 0.0, 0.0, 0.174], ["C", 0.1667, 0.3333, 0.174], ["C", 0.3333, 0.6667, 0.174], ["C", 0.3333, 0.1667, 0.174], ["C", 0.5, 0.5, 0.174], ["C", 0.6667, 0.8333, 0.174], ["C", 0.5, 1.0, 0.174], ["C", 0.6667, 0.3333, 0.174], ["C", 0.8333, 0.6667, 0.174], ["C", 0.8333, 0.1667, 0.174], ["Si", 1.0, 0.5, 0.2143], ["Si", 0.1667, 0.8333, 0.2143], ["Si", 0.0, 0.0, 0.2143], ["Si", 0.1667, 0.3333, 0.2143], ["Si", 0.3333, 0.6667, 0.2143], ["Si", 0.3333, 0.1667, 0.2143], ["Si", 0.5, 0.5, 0.2143], ["Si", 0.6667, 0.8333, 0.2143], ["Si", 0.5, 1.0, 0.2143], ["Si", 0.6667, 0.3333, 0.2143], ["Si", 0.8333, 0.6667, 0.2143], ["Si", 0.8333, 0.1667, 0.2143], ["C", 0.1667, 0.6667, 0.2277], ["C", 0.3333, 0.0, 0.2277], ["C", 0.1667, 0.1667, 0.2277], ["C", 0.3333, 0.5, 0.2277], ["C", 0.5, 0.8333, 0.2277], ["C", 0.5, 0.3333, 0.2277], ["C", 0.6667, 0.6667, 0.2277], ["C", 0.8333, 0.0, 0.2277], ["C", 0.6667, 0.1667, 0.2277], ["C", 0.8333, 0.5, 0.2277], ["C", 0.0, 0.8333, 0.2277], ["C", 0.0, 0.3333, 0.2277], ["H", 0.1667, 0.6667, 0.2505], ["H", 0.3333, 0.0, 0.2505], ["H", 0.1667, 0.1667, 0.2505], ["H", 0.3333, 0.5, 0.2505], ["H", 0.5, 0.8333, 0.2505], ["H", 0.5, 0.3333, 0.2505], ["H", 0.6667, 0.6667, 0.2505], ["H", 0.8333, 0.0, 0.2505], ["H", 0.6667, 0.1667, 0.2505], ["H", 0.8333, 0.5, 0.2505], ["H", 0.0, 0.8333, 0.2505], ["H", 0.0, 0.3333, 0.2505], ["O", 0.8516, 0.1644, 0.6174], ["O", 0.1691, 0.6728, 0.6626], ["O", 0.4398, 0.3118, 0.7592], ["O", 0.3257, 0.6472, 0.6179], ["O", 0.8471, 0.4751, 0.9181], ["O", 0.3427, 0.4981, 0.9245], ["Ta", 0.263, 0.3262, 0.7325], ["Si", 0.4792, 0.1406, 0.9461], ["O", 0.134, 0.1506, 0.6673], ["Ta", 0.539, 0.195, 0.6425], ["O", 0.8235, 0.0068, 0.6659], ["O", 0.8486, 0.7199, 0.9638], ["Si", 0.1904, 0.8508, 0.9328], ["O", 0.689, 0.3951, 0.6644], ["O", 0.3529, 0.6641, 0.966], ["O", 0.3842, 0.5323, 0.7305], ["O", 0.3382, 0.4347, 0.8718], ["Si", 0.9378, 0.8705, 0.9449], ["O", 0.6041, 0.66, 0.8531], ["Ta", 0.5007, 0.5939, 0.8878], ["O", 0.3707, 0.1763, 0.6186], ["O", 0.4985, 0.551, 0.8022], ["O", 0.7022, 0.8193, 0.8048], ["Si", 0.6837, 0.3969, 0.9044], ["O", 0.4332, 0.7313, 0.8819], ["Ta", 0.5495, 0.9111, 0.8632], ["O", 0.0006, 0.509, 0.9641], ["O", 0.9282, 0.4253, 0.7187], ["O", 0.6403, 0.808, 0.6169], ["O", 0.1364, 0.6855, 0.9207], ["Si", 0.5279, 0.6957, 0.7377], ["O", 0.0537, 0.8713, 0.9233], ["O", 0.199, 0.9392, 0.6739], ["O", 0.6233, 0.632, 0.7528], ["O", 0.1912, 0.0076, 0.8714], ["O", 0.8125, 0.6467, 0.7924], ["O", 0.7432, 0.9803, 0.8504], ["O", 0.3231, 0.5227, 0.6631], ["O", 0.7348, 0.4349, 0.7555], ["O", 0.0164, 0.5986, 0.7636], ["Ta", 0.5974, 0.2545, 0.8417], ["Si", 0.817, 0.9623, 0.8214], ["O", 0.6158, 0.109, 0.6678], ["O", 0.0135, 0.0028, 0.9673], ["O", 0.5924, 0.3676, 0.8116], ["O", 0.8417, 0.9207, 0.9256], ["O", 0.5665, 0.7226, 0.9243], ["Si", 0.1198, 0.792, 0.6548], ["O", 0.8212, 0.1465, 0.7092], ["O", 0.8896, 0.316, 0.7713], ["O", 0.5051, 0.5212, 0.9668], ["O", 0.003, 0.3357, 0.6689], ["O", 0.4689, 0.7867, 0.7571], ["Si", 0.0093, 0.5222, 0.9299], ["Ta", 0.2607, 0.2302, 0.8747], ["O", 0.5149, 0.0137, 0.9637], ["O", 0.5173, 0.8235, 0.6651], ["Ta", 0.6075, 0.4828, 0.7775], ["Ta", 0.2823, 0.1003, 0.7669], ["O", 0.3544, 0.1602, 0.9644], ["Si", 0.8867, 0.4384, 0.7514], ["O", 0.8139, 0.643, 0.6154], ["O", 0.6405, 0.6439, 0.6671], ["O", 0.9924, 0.0063, 0.618], ["O", 0.6131, 0.503, 0.9014], ["O", 0.4145, 0.2058, 0.6716], ["O", 0.2936, 0.0967, 0.8061], ["Si", 0.5591, 0.6947, 0.821], ["O", 0.5083, 0.0299, 0.6182], ["O", 0.8753, 0.1015, 0.801], ["O", 0.5314, 0.9948, 0.7192], ["O", 0.7266, 0.2192, 0.8186], ["O", 0.1786, 0.2188, 0.7647], ["O", 0.1487, 0.8272, 0.6207], ["O", 0.5592, 0.2396, 0.9168], ["O", 0.5045, 0.515, 0.618], ["O", 0.258, 0.1554, 0.7155], ["O", 0.1558, 0.1841, 0.8416], ["Si", 0.4547, 0.6168, 0.9487], ["O", 0.9446, 0.9271, 0.8291], ["O", 0.0891, 0.9238, 0.7654], ["O", 0.6423, 0.8265, 0.9691], ["O", 0.0607, 0.4075, 0.9195], ["O", 0.173, 0.8307, 0.967], ["Ta", 0.0032, 0.7411, 0.7844], ["O", 0.3457, 0.9899, 0.9255], ["Ta", 0.1563, 0.5056, 0.6451], ["Ta", 0.698, 0.9592, 0.9377], ["O", 0.634, 0.9905, 0.9026], ["O", 0.1674, 0.331, 0.9639], ["O", 0.6274, 0.2867, 0.9653], ["O", 0.4782, 0.7858, 0.8292], ["O", 0.6709, 0.3311, 0.6153], ["Ta", 0.7617, 0.5807, 0.6525], ["O", 0.1672, 0.2303, 0.9105], ["O", 0.8086, 0.122, 0.9628], ["O", 0.0184, 0.5026, 0.6173], ["O", 0.3798, 0.9953, 0.7608], ["O", 0.1022, 0.3201, 0.7174], ["Ta", 0.1402, 0.9901, 0.8343], ["O", 0.6441, 0.0618, 0.772], ["O", 0.6258, 0.8098, 0.7137], ["O", 0.9502, 0.707, 0.6658], ["O", 0.4945, 0.0447, 0.8518], ["O", 0.1068, 0.8021, 0.8185], ["Si", 0.1759, 0.3599, 0.93], ["Ta", 0.9736, 0.1325, 0.6434], ["Si", 0.5078, 0.9554, 0.7522], ["O", 0.4362, 0.2535, 0.8617], ["Si", 0.9533, 0.3025, 0.703], ["O", 0.1446, 0.334, 0.6198], ["Ta", 0.6508, 0.9796, 0.6897], ["Si", 0.7824, 0.1757, 0.7902], ["O", 0.7182, 0.3639, 0.8713], ["Ta", 0.5035, 0.668, 0.644], ["Si", 0.2483, 0.1086, 0.6802]]}, "definitions": "The barrier for holes is the channel's valence edge less the insulator's, and that for electrons is the insulator's conduction edge less the channel's. By our own rule, the glass's valence edge passes over one filled level for every 20 anions, which in oxides usually puts it 0.2 to 0.7 eV under the highest, and with nitrogen can put it further. Its conduction edge passes over up to as many empty levels that are spread over fewer than ten atoms.", "run_times": ["r²SCAN and HSE06 on the channel's crystal (8 atoms): 8 s on 16 vCPUs (Intel Xeon).", "melt, quench and vibrations of the glass with PET-MAD, 6 runs (104 atoms): 1,718 to 2,191 s each on 4 vCPUs (AMD EPYC).", "r²SCAN relaxation of the glass in the DFT code, 6 runs (104 atoms): 182 to 539 s each on 16 vCPUs (AMD EPYC, Intel Xeon).", "levels of the glass in the DFT code, once with HSE06 and twice with dielectric-dependent PBE0, 6 runs (104 atoms): 229 to 577 s each on 16 vCPUs (AMD EPYC, Intel Xeon).", "melt and quench of the insulator on the channel with PET-MAD, 10 runs (284 atoms): 776 to 1,643 s each on 16 vCPUs (AMD EPYC).", "r²SCAN relaxation of the stack in the DFT code, 10 runs (380 atoms): 164 to 353 s each on 16 vCPUs (AMD EPYC, Intel Xeon)."]}